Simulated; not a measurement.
{"formula": "Bi12TiO20", "space_group": "I23", "property": "the gap and the moments in a hybrid functional", "method": {"name": "a hybrid functional, starting from the crystal as relaxed in r²SCAN", "program": "dft", "settings": {"hybrid": "PBE0"}, "run_in": "PBE0", "as_run": ["The DFT code calculated the crystal as relaxed in r²SCAN, with no atom moved, in PBE0, which has 25% exact exchange at every range, with the rest of exchange and correlation from PBE."], "in_general": "Bands and any moments are made self-consistent in the hybrid from the ground state's magnetic order, with atoms held and without spin–orbit coupling. The less a crystal screens, the more exact exchange it needs. In our tests against 125 nonmagnetic solids' measured gaps, HSE06 was mostly nearer where PBE0 gave under 5 eV, which averaged 0.5 too wide. PBE0 was nearer above. Beyond 6.5 eV both fell short. The DFT code gives the levels and the moments, and our own scripts find the band edges among them.", "caveats": ["Spin–orbit coupling, which is left out, may narrow this gap. In our tests on 266 insulators with bismuth, pooled over methods from PBE and r²SCAN to hybrids and G₀W₀, it took 0.45 eV off the gap in the median, and up to 1.7."]}, "notes": ["The DFT code calculated the crystal as relaxed in r²SCAN, with no atom moved, in PBE0, which has 25% exact exchange at every range, with the rest of exchange and correlation from PBE."], "values": {"band_gap_by_PBE0_in_eV": 4.22}, "structure": {"cell": {"a": 10.217}, "sites": [["Bi", "24f", 0.0159, 0.1769, 0.3189], ["Ti", "2a", 0, 0, 0], ["O", "8c", 0.1932, 0.1932, 0.1932], ["O", "8c", 0.3967, 0.3967, 0.3967], ["O", "24f", 0.0125, 0.3667, 0.7478]], "relaxed_in": "r²SCAN", "starting_structure": "a calculated one from the Materials Project"}, "notes_on_the_results": {"notes": ["Band gap (PBE0): 4.22 eV, indirect, from Γ to H. The least direct gap is 4.65 eV, at a point near k = (0.59, 0.03, 0). Spin–orbit coupling, which is left out, may narrow this gap. In our tests on 266 insulators with bismuth, pooled over methods from PBE and r²SCAN to hybrids and G₀W₀, it took 0.45 eV off the gap in the median, and up to 1.7. r²SCAN's own gap is 2.86 eV, and its least direct gap is 3.26 eV. Here k is in the reciprocal axes of the conventional cell."]}, "run_times": {"this_calculation": ["PBE0 single point with band energies (33 atoms, 3×3×3 k-mesh, bands at 4 k-points): 2.3 min on 16 vCPUs (AMD EPYC)."]}}